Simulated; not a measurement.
{"formula": "ZrIn2Al", "space_group": "P4/mmm", "property": "relaxed structure and formation energy", "method": {"name": "r²SCAN", "program": "dft", "known_error": "On alloys and other crystals with few anions or none in our tests, it missed measured formation enthalpies by 0.05 eV per atom and volumes by 1.5% on average. Its competing phases and elements may have used any of our builds. Put on one zero, their energies agreed within 0.13 meV per atom in nine of ten, but about one magnetic run in fifty ended in another state."}, "notes": ["A learned potential took the relaxation's first steps, and DFT finished it. No distortion of lower symmetry was looked for, except any that an order of spins or orbitals brings, so the crystal may be unstable against one.", "The hull is built from a list of measured and predicted phases of these elements, in the same method. Most of those were relaxed by a learned potential and then loosely by DFT, which in a few left the potential's cell as it was.", "In our tests the cohesive energies of 22 transition metals missed by 0.4 eV per atom on average, and a compound carries its elements' errors in proportion.", "The states at the Fermi level are averaged over about 0.1 eV.", "The formation energy is relative to ω-Zr (lower in r²SCAN than its usual form), tetragonal In and fcc Al.", "Our list of phases has no other structure of this formula, so none was compared."], "structure": {"cell": {"a": 4.253, "c": 4.547}, "sites": [["Zr", "1a", 0, 0, 0], ["In", "2e", 0, 0.5, 0.5], ["Al", "1c", 0.5, 0.5, 0]], "relaxed_in": "r²SCAN", "before_relaxation": {"source": "a calculated one from the Alexandria database", "space_group": "P4/mmm", "cell": {"a": 4.348, "c": 4.433}, "sites": [["Zr", "1a", 0, 0, 0], ["In", "2e", 0, 0.5, 0.5], ["Al", "1c", 0.5, 0.5, 0]]}}, "values": {"formation_energy_eV_per_atom": -0.291, "energy_above_hull_meV_per_atom": 112, "cohesive_energy_eV_per_atom": 3.81, "band_gap_eV": 0.0, "states_at_fermi_level_per_eV_per_atom": 0.47, "unenhanced_sommerfeld_coefficient_mJ_per_K2_per_mol_of_atoms": 1.11, "density_g_per_cm3": 7.02, "volume_Å3_per_atom": 20.56, "magnetic_order": "none", "dimensions_of_bonding": 3, "is_polar": false, "nearest_neighbours_Å": {"In–In": 3.01, "Zr–Al": 3.01}, "neighbours": {"Zr": "4 Al at 3.01 Å and 8 In at 3.11 Å [cuboctahedron]", "In": "4 In at 3.01 Å, 4 Zr at 3.11 Å and 4 Al at 3.11 Å [cuboctahedron]", "Al": "4 Zr at 3.01 Å and 8 In at 3.11 Å [cuboctahedron]"}, "lowest_mixture_of_other_formulas": [{"formula": "ZrAl2", "space_group": "P6_3/mmc", "share_of_atoms": 0.375, "formation_energy_eV_per_atom": -0.607, "structure_is_from": "the Materials Project"}, {"formula": "ZrIn3", "space_group": "I4/mmm", "share_of_atoms": 0.333, "formation_energy_eV_per_atom": -0.335, "structure_is_from": "the Materials Project"}, {"formula": "ZrIn6", "space_group": "P6_3/mmc", "share_of_atoms": 0.292, "formation_energy_eV_per_atom": -0.219, "structure_is_from": "our own calculations"}], "energy_above_that_mixture_meV_per_atom": 112}, "notes_on_the_results": {"notes": ["No lower state came from starting with parallel or opposed spins."]}, "run_times": {"relaxation_and_ground_state": ["The learned potential PET-MAD, first guess at the structure, which DFT may not use (4 atoms): 8 s on 4 vCPUs (AMD EPYC).", "r²SCAN single point, 12 runs: from 2 s (4 atoms, 360 k-points, light settings) to 7 s (8 atoms, 192 k-points, spin-polarised, light settings) on 4 vCPUs (AMD EPYC), summing to 55 s.", "r²SCAN relaxation (4 atoms, 432 k-points, 6 steps): 7 s on 4 vCPUs (AMD EPYC).", "r²SCAN relaxation (4 atoms, 2,420 k-points, 6 steps): 6 s on 16 vCPUs (AMD EPYC).", "r²SCAN single point with band energies (4 atoms, 588 k-points, bands at 249 k-points): 5 s on 4 vCPUs (AMD EPYC).", "Together these used 6.6 vCPU-minutes."]}}